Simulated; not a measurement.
{"formula": "Y3Zn2Al3", "space_group": "Cmcm", "property": "orbital make-up of the electronic states", "method": {"name": "r²SCAN, with Löwdin's projections of the states", "program": "our DFT code", "known_error": "In our tests on 61 crystals, our DFT code and VASP agreed within 0.05 eV on a centre and 1 point on a share nine times in ten, but another choice of orbitals often changes a share by 10 to 60% of itself, and typically moves a centre by 0.1 eV, or by 0.3 for an early metal's d and 0.7 for a metal's p."}, "notes": ["Our DFT code projects the states on free atoms' orbitals, made orthogonal by Löwdin's method, and our own script averages over energy, so counts and shares are approximate.", "A shell's centre is the mean energy of the middle 80% of its filled states, over all its element's atoms, and its marks are the means around their 10% and 90% points. Its count includes its share of the bonds, so a formally empty shell has one too.", "In our tests against measurement (in arXiv:1505.05245 and arXiv:2007.11150), r²SCAN put the d states of Zn and Cd 1.6 to 3.2 eV too high.", "Energies are from the Fermi level, and states are counted down to −17 eV. A shell may have gaps between its marks, so its centre is a mean and needn't be a level. Weight in a distant band can pull a mark far out, and the centre too.", "Densities of states are of both spins, and are converged to about 5%, except beside narrow peaks and in dips. Those at the Fermi level are averaged over about 0.1 eV, so beside a steep edge they take in its tail.", "The rest of the states lies in shells that aren't named, such as most elements' outer s, or in no orbital, as between the atoms. Most metals' empty p shells aren't projected on, so their neighbours' counts and shares take in part of that weight.", "The d shell of Y is wide enough to take in part of the neighbours' states, so its weight in the filled states and at the Fermi level can be too high."], "caution": "The crystal's structure or ground state is in some doubt; see the notes after the results.", "values": {"filled_shells": {"Y 4d": {"electrons_per_atom": 2.2, "centre_eV": -1.76, "lower_mark_eV": -5.3, "upper_mark_eV": -0.2}, "Zn 3d": {"electrons_per_atom": 9.9, "centre_eV": -7.39, "lower_mark_eV": -7.6, "upper_mark_eV": -7.2}, "Al 3p": {"electrons_per_atom": 2.7, "centre_eV": -2.14, "lower_mark_eV": -5.7, "upper_mark_eV": -0.6}}, "states_at_the_fermi_level_per_eV_per_atom": 0.46, "mean_states_per_eV_per_atom_in_ranges_from_the_fermi_level": {"−1.5 to 0 eV": 0.68, "−0.3 to 0 eV": 0.59, "0 to 0.3 eV": 0.47, "0 to 1.5 eV": 0.51}, "shares_at_the_fermi_level_percent": {"Y 4d": 65, "Al 3p": 23, "Zn 3d": 1, "the rest": 11}, "states_at_the_fermi_level_per_eV_per_atom_of_its_element": {"Y 4d": 0.8, "Zn 3d": 0.015, "Al 3p": 0.28}}, "structure": {"cell": {"a": 4.406, "b": 10.666, "c": 14.67}, "sites": [["Y", "4c", 0, 0.133, 0.25], ["Y", "8f", 0, 0.4114, 0.112], ["Zn", "8f", 0, 0.2947, 0.5998], ["Al", "4c", 0, 0.8386, 0.25], ["Al", "8f", 0, 0.1159, 0.0378]], "relaxed_in": "r²SCAN", "starting_structure": "a calculated one from the Alexandria database"}, "ground_state": {"method": "r²SCAN", "program": "our DFT code", "energy_above_hull_meV_per_atom": 7, "magnetic_order": "ferromagnetic"}, "notes_on_the_results": {"notes": ["Within 1.5 eV of the Fermi level the density of states, per eV and atom and averaged over about 0.1 eV, is highest (0.88) at −0.75 eV. It stays above half of that from −1.93 to +0.03 eV, which reaches beyond those 1.5 eV. Within 1.5 eV of the Fermi level it is lowest (0.33) at +0.95 eV.", "The remaining notes are on the crystal's structure and ground state.", "DFT often gives a metal weak moments that the real one lacks, so this one's may not be real."]}, "run_times": {"this_property": ["Our DFT code, r²SCAN single point with density of states (16 atoms, 243 k-points, 1,280-point k-mesh for the density of states, spin-polarised): 1.7 min on 16 vCPUs (AMD EPYC)."]}}